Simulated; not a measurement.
{"formula": "Mg9GaSn2", "space_group": "P4/mmm", "property": "Bader charges", "method": {"name": "r²SCAN, with Bader's analysis of the density", "program": "our DFT code", "known_error": "In our tests on over 100 crystals, our DFT code's and VASP's mean charges of an element differed by 0.01 e in the median, and by about 0.3 e at most, in perchlorates, where our DFT code's match a calculation with all the electrons."}, "notes": ["Sites are numbered by element in the order of the structure's list, and are given only where an element's atoms differ by 0.05 e or more.", "A Bader charge is not an oxidation state: in a salt it's usually smaller, and in an alloy it also counts how the atoms share the space.", "Our own script averages the atoms' charges, and gives any maximum of the density on a bond between two like atoms of a non-metal or metalloid to those atoms.", "Electrons between the atoms, as in an electride, count as an atom's unless the density has a maximum there.", "The values leave out spin–orbit coupling."], "values": {"mean_charges_e": {"Mg": 1.19, "Ga": -3.77, "Sn": -3.49}, "charges_of_unlike_sites_e": {"Mg1": 1.04, "Mg2": 1.17, "Mg3": 1.26, "Mg4": 1.21}, "mean_basin_volumes_Å3": {"Mg": 10.2, "Ga": 53.8, "Sn": 56.5}}, "structure": {"cell": {"a": 4.408, "c": 13.295}, "sites": [["Mg", "1a", 0, 0, 0], ["Mg", "2e", 0, 0.5, 0.5], ["Mg", "2g", 0, 0, 0.3303], ["Mg", "4i", 0, 0.5, 0.1585], ["Ga", "1c", 0.5, 0.5, 0], ["Sn", "2h", 0.5, 0.5, 0.3295]], "relaxed_in": "r²SCAN", "starting_structure": "a calculated one from the Alexandria database"}, "ground_state": {"method": "r²SCAN", "program": "our DFT code", "energy_above_hull_meV_per_atom": 49, "magnetic_order": "none"}, "run_times": {"this_property": ["Our DFT code, r²SCAN single point with Bader charges (12 atoms, 384 k-points): 29 s on 4 vCPUs (AMD EPYC)."]}}